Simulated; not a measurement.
{"formula": "In3Ga8Al3", "space_group": "Immm", "property": "electric field gradients and quadrupole couplings", "method": {"name": "r²SCAN", "program": "dft", "known_error": "In our tests on 74 crystals, 83 quadrupole couplings of various elements lay typically 10% from the measured ones, and within 25% four times in five, though small ones can be far off."}, "notes": ["Spin–orbit coupling is left out, which can move the gradients at and beside In. In our tests it moved some heavy elements' by next to nothing, and Bi's in Bi₂Se₃ by over half."], "caution": "Some of these results are doubtful; see the notes after them.", "structure": {"cell": {"a": 4.141, "b": 10.633, "c": 12.434}, "sites": [["In", "2a", 0, 0, 0], ["In", "4i", 0, 0, 0.3137], ["Ga", "8l", 0, 0.2905, 0.1441], ["Ga", "8l", 0, 0.3768, 0.3448], ["Al", "2d", 0.5, 0, 0.5], ["Al", "4h", 0, 0.1919, 0.5]], "relaxed_in": "r²SCAN", "starting_structure": "a calculated one from the Alexandria database"}, "values": {"sites": null}, "ground_state": {"method": "r²SCAN", "program": "dft", "energy_above_hull_meV_per_atom": 78, "magnetic_order": "none"}, "notes_on_the_results": {"notes": ["The gradients are for atoms at rest. Vzz is the tensor's principal value of largest size, in 10²¹ V/m², and η its asymmetry. C_Q is the size of eQVzz/h, for ²⁷Al, which has spin 5/2 and Q = +146.6 mb (Stone, IAEA, INDC(NDS)-0833, 2021). A site's number counts its element's sites in the structure's order. None is given as a value, since a gradient at Al didn't settle.", "The gradient at Al1 didn't settle, since its Vzz of about +0.18 changes by 0.06 on a coarser mesh of k-points.", "At Al2, Vzz = +0.50 along b and η = 0.76, so ²⁷Al has C_Q = 1.78 MHz and its highest NQR line at 0.490 MHz. A coarser mesh of k-points changes it by 12%.", "By Löwdin's projections, Al2's p orbital along the axis of Vzz holds 0.65 electrons, and the two across it 0.65 each on average. These counts move charge from anions to cations, so they compare only between sites with like neighbours, and to about 0.03 electron. In our tests an imbalance of under 0.2 electron followed the gradient poorly.", "Vzz at other sites: In1 +5.95, In2 +2.03, Ga1 +1.30, Ga2 −2.60 (with η = 0.89, so of unsure sign).", "At another element's site that isn't called unsure, a coarser mesh of k-points may change the gradient by up to a quarter, or by 0.04 × 10²¹ V/m² where it is small."]}, "run_times": {"this_property": ["r²SCAN single point with electric field gradients, 2 runs (14 atoms): 11 s (324 k-points) and 15 s (675 k-points) on 16 vCPUs (AMD EPYC).", "r²SCAN single point (14 atoms, 324 k-points): 16 s on 16 vCPUs (AMD EPYC).", "Together these used 11 vCPU-minutes."]}}